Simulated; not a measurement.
{"formula": "BaHf2O5", "space_group": "C2/m", "property": "large polarons", "method": {"name": "r²SCAN, by Fröhlich's model and Feynman's solution of it, from the band masses, the Born charges and the vibrations at Γ", "program": "dft", "known_error": "In our tests on six simple semiconductors and halides, the electrons' coupling lay within 20% of the value that follows from measurements in five (listed by Devreese, arXiv:cond-mat/0004497) and was half of it in CuCl (whose measured phonon we took from memory), and holes, edges of d or f bands and compounds of Pb, Bi or Po weren't tested."}, "notes": ["Spin–orbit coupling is left out. Where an edge is made of the levels of Hf, other than s levels, it can change that carrier's mass severalfold, and the other values change with the mass.", "Masses are in electron masses, at the polar phonons' energy from each band edge, and α is the Fröhlich coupling. The model leaves out short-range forces, which can trap a carrier whatever its α.", "Here k is in the reciprocal vectors of the cell that is given.", "The remaining notes are on the crystal's structure and ground state.", "The gap in r²SCAN is typically 20 to 30% too narrow, by our tests."], "values": {"electron_frohlich_coupling": 4.06, "electron_polaron_binding_meV": 227, "electron_polaron_mass_m_e": 3.1, "hole_frohlich_coupling": null, "hole_polaron_binding_meV": null, "hole_polaron_mass_m_e": null, "mean_longitudinal_polar_phonon_meV": 54}, "structure": {"cell": {"a": 18.239, "b": 4.098, "c": 9.808, "beta": 102.3}, "sites": [["Ba", "2a", 0, 0, 0], ["Ba", "4i", 0.1484, 0, 0.4995], ["Hf", "4i", 0.2919, 0, 0.1292], ["Hf", "4i", 0.3421, 0, 0.8177], ["Hf", "4i", 0.462, 0, 0.2918], ["O", "2d", 0, 0.5, 0.5], ["O", "4i", 0.0379, 0, 0.7226], ["O", "4i", 0.1765, 0, 0.1612], ["O", "4i", 0.2371, 0, 0.8993], ["O", "4i", 0.297, 0, 0.6213], ["O", "4i", 0.3501, 0, 0.3193], ["O", "4i", 0.3872, 0, 0.0605], ["O", "4i", 0.4489, 0, 0.8077]], "relaxed_in": "r²SCAN", "starting_structure": "a guess, made by putting other elements into another crystal's structure, and relaxing or resizing it with learned potentials"}, "ground_state": {"method": "r²SCAN", "program": "dft", "energy_above_hull_meV_per_atom": 93, "magnetic_order": "none"}, "notes_on_the_results": {"notes": ["ε∞ is 3.96 and ε₀ is 26.7, and 1/ε∞ − 1/ε₀, as a mean over directions, is 0.214. The longitudinal polar modes that screen most lie between 18 and 95 meV. One mean stands for them only roughly.", "Electrons, at the zone-boundary point k = (1, 0, −0.5): the conductivity mass is 1.1, and α uses ⟨√m⟩² = 1.2. Summed over the polar modes, α is 4.06, and with a mean phonon of 53 meV the length √(ħ/2mω) is 7.8 Å. The polaron is bound by 227 meV, and its mass is 3.1.", "Holes, at the zone-boundary point k = (0.5, 0.5, −0.5): the conductivity mass is 3.3, and α uses ⟨√m⟩² = 6.0. Summed over the polar modes, α is 9.33, and with a mean phonon of 52 meV the length √(ħ/2mω) is 3.5 Å. The polaron is bound by 626 meV, and its mass is 390. By direction and band, the masses run from about 2.6 to 130 or more, so one mass stands for them only roughly. The polaron's binding and mass are unsure, since so strongly coupled a carrier may well trap itself and hop, which a large polaron's model doesn't describe. None of these numbers for the holes counts as a value, since their band is so far from a parabola that the fitted conductivity mass may be far too light."]}, "run_times": {"this_property": ["r²SCAN DFPT Γ-point phonons, permittivity and Born charges with their ground state (24 atoms, 24 k-points, further k-points of its own for the field's response): 95 s on 16 vCPUs (AMD EPYC).", "r²SCAN single point with band energies, 2 runs (24 atoms, 24 k-points): 29 s (bands at 105 k-points) and 36 s (bands at 189 k-points) on 16 vCPUs (AMD EPYC).", "Together these used 43 vCPU-minutes."]}}